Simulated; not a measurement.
{"series": "Capture at the levels of Al_In–N_O in bixbyite In₂O₃", "what_changes": "the charge", "about": "These values are gathered from the members' own records, and the series may have further members that aren't given here. A pair of members is compared in the methods that have both. The methods disagree on it if two put it in opposite orders, each by more than any stated margin, and it's otherwise too close to tell if one is within that margin. Signs are counted likewise. A percentage is null where the mean size is within the margin. Agreement between methods doesn't show that they're right.", "quantities": [{"quantity": "the level above the valence band, in eV", "methods_and_checks": ["DFT, in supercells of 120 to 224 sites, with the screened hybrid HSE06, r²SCAN with 1/ε∞ of exact exchange (DD-r²SCAN), the middle-range hybrid HISS and plain r²SCAN. Each has its own band edges and its own curves, along the line between the two charges' minima. A small v is a vacancy. HSE06's levels passed their lab check, missing 55 measured ones, mostly in Si, Ge and GaN, by 0.13 eV on average (10% of the gap), while HISS's and r²SCAN's failed it. HSE06's differences within a host missed by 0.14 eV, nearly their own mean size, its only three in oxides were about 0.4 eV too shallow, and no gate oxide or silicon nitride was checked."], "members": [{"member": "(+2/+1)", "note": "It lies on site 2 of In's 2 kinds (6 O at a mean 2.19 Å in the crystal). Its own record has further notes. In Al_In–N_O(+2), N has left its site.", "HSE06": 1.95, "DD-r²SCAN": 2.52, "HISS": 2.61, "r²SCAN": 1.09}, {"member": "(0/-1)", "note": "It lies on site 1 of In's 2 kinds (6 O at a mean 2.18 Å in the crystal). Its own record has further notes.", "HSE06": 2.15, "DD-r²SCAN": 2.77, "HISS": 2.77, "r²SCAN": 1.5}], "agreement": {"margin": 0.03, "all methods": {"on_each_member's_sign": {"disagree": 0}, "on_each_pair's_order": {"disagree": 0}}, "DD-r²SCAN against HSE06": {"on_each_member's_sign": {"disagree": 0}, "on_each_pair's_order": {"disagree": 0}, "mean_difference": 0.595, "mean_absolute_difference_as_percent_of_the_mean_size": 29.0, "mean_absolute_difference_in_changes_between_members_as_percent_of_their_mean_size": 25.0}, "HISS against HSE06": {"on_each_member's_sign": {"disagree": 0}, "on_each_pair's_order": {"disagree": 0}, "mean_difference": 0.64, "mean_absolute_difference_as_percent_of_the_mean_size": 31.2, "mean_absolute_difference_in_changes_between_members_as_percent_of_their_mean_size": 20.0}, "r²SCAN against HSE06": {"on_each_member's_sign": {"disagree": 0}, "on_each_pair's_order": {"disagree": 0}, "mean_difference": -0.755, "mean_absolute_difference_as_percent_of_the_mean_size": 36.8, "mean_absolute_difference_in_changes_between_members_as_percent_of_their_mean_size": 105.0}}}, {"quantity": "the mean of the two charges' relaxation energies, in eV", "methods_and_checks": ["DFT, in supercells of 120 to 224 sites, with the screened hybrid HSE06, r²SCAN with 1/ε∞ of exact exchange (DD-r²SCAN), the middle-range hybrid HISS and plain r²SCAN. Each has its own band edges and its own curves, along the line between the two charges' minima. A small v is a vacancy. These missed their lab check: 20 in HSE06, mostly in GaN, were too large by 0.17 eV on average (53% of their mean), as an offset and not a factor, though changes within a host were good to 28%."], "members": [{"member": "(+2/+1)", "note": "It lies on site 2 of In's 2 kinds (6 O at a mean 2.19 Å in the crystal). Its own record has further notes. In Al_In–N_O(+2), N has left its site. r²SCAN's rests on an extended curve.", "HSE06": 1.48, "DD-r²SCAN": 1.59, "HISS": 1.68, "r²SCAN": 1.28}, {"member": "(0/-1)", "note": "It lies on site 1 of In's 2 kinds (6 O at a mean 2.18 Å in the crystal). Its own record has further notes.", "HSE06": 1.05, "HISS": 1.25, "r²SCAN": 0.87}]}, {"quantity": "the classical barrier to capturing an electron, in eV, where the level is in the gap and the curves give one under 2.5", "methods_and_checks": ["DFT, in supercells of 120 to 224 sites, with the screened hybrid HSE06, r²SCAN with 1/ε∞ of exact exchange (DD-r²SCAN), the middle-range hybrid HISS and plain r²SCAN. Each has its own band edges and its own curves, along the line between the two charges' minima. A small v is a vacancy. These missed their lab check: half of 16 in HSE06 were 0.12 to 2.3 eV where the measured activation energy is under 0.09, so a high one doesn't show that the real capture is slow."], "members": [{"member": "(+2/+1)", "note": "It lies on site 2 of In's 2 kinds (6 O at a mean 2.19 Å in the crystal). Its own record has further notes. In Al_In–N_O(+2), N has left its site.", "DD-r²SCAN": 0.08}, {"member": "(0/-1)", "note": "It lies on site 1 of In's 2 kinds (6 O at a mean 2.18 Å in the crystal). Its own record has further notes.", "HSE06": 0.09, "DD-r²SCAN": 0.04, "HISS": 0.05}]}, {"quantity": "the classical barrier to capturing a hole, in eV, where the level is in the gap and the curves give one under 2.5", "methods_and_checks": ["DFT, in supercells of 120 to 224 sites, with the screened hybrid HSE06, r²SCAN with 1/ε∞ of exact exchange (DD-r²SCAN), the middle-range hybrid HISS and plain r²SCAN. Each has its own band edges and its own curves, along the line between the two charges' minima. A small v is a vacancy. These missed their lab check: half of 16 in HSE06 were 0.12 to 2.3 eV where the measured activation energy is under 0.09, so a high one doesn't show that the real capture is slow."], "members": [{"member": "(+2/+1)", "note": "It lies on site 2 of In's 2 kinds (6 O at a mean 2.19 Å in the crystal). Its own record has further notes. In Al_In–N_O(+2), N has left its site.", "HSE06": 0.06, "r²SCAN": 0.01}, {"member": "(0/-1)", "note": "It lies on site 1 of In's 2 kinds (6 O at a mean 2.18 Å in the crystal). Its own record has further notes. HSE06's and DD-r²SCAN's rest on an extended curve."}]}]}